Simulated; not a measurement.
{"material": "amorphous SiO₂/largely crystalline HfO₂ with an oxide layer of 75% V and 25% Zr", "family": "dipole layers between amorphous silica and largely crystalline hafnia", "design": {"dopant": "Zr", "codopant": "V", "share": 75}, "added_cations_1e14_per_cm2": {"V": 5.44, "Zr": 1.81}, "method": "Learned potentials made this structure. NEP89 quenched the two films, and PET-MAD relaxed them, and then, with every mass set to 25 u, melted the middle of the stack at 5000 K, held it at 3200 K for 4.5 ps, cooled it to 1400 K in 9 ps and then to 100 K, and relaxed it. r²SCAN at 500 eV (PAW, Γ point, dipole correction) then relaxed it for up to 12 steps, towards 0.12 eV/Å. Atoms tagged 0 stayed where the potentials put them, and those tagged 2 moved as one body. The undoped stacks' and crystalline oxides' values were calculated beforehand in the DFT code, with the same PAW files. A threshold shift is the vacuum step of a blank, which is the same stack with a layer of HfO₂, less this stack's.", "check_against_measurements": "This method missed its check: for six elements, differences between mean shifts were 0.32 V off, where 0.25 was allowed and predicting no change gives 0.44. That supports a large change's direction, and not its size. The other quantities are unchecked. No measured shift was compared for V. No measured shift was compared for Zr.", "limits": "There is no silicon channel, gate metal or fixed charge, and the layer was put at the interface by hand. The potentials have no explicit long-range electrostatics. PET-MAD's energies favour large dipoles more than r²SCAN's do, so it probably exaggerates differences between layers. The slab's free faces can set its gap. The melt's height is fixed by an assumed volume for each oxide, which the added thickness mostly repeats.", "note": "This is one small glass. Its step scatters from glass to glass by 0.6 to 1.2 V, depending on the layer, so only the mean of many is a prediction. A state's shares are as the DFT code divides it among the atoms, and another division would give other shares.", "zero_of_the_shifts": "The blank only adds HfO₂ to HfO₂, which should shift nothing, yet its vacuum step lies 0.26 ± 0.05 V from that of the stack with no layer, for an unknown cause. So the zero of these shifts is unsure by about that much, and those from the blank were mostly more negative than the measured ones. This layer's mean shift is negative from the blank and positive from the stack with no layer, so the calculation doesn't show which way it moves a threshold.", "threshold_shift_of_all_cells_V": {"mean": -0.141, "standard_error": 0.065, "cells": 125, "mean_from_the_stack_with_no_layer": 0.126}, "r2SCAN": {"vacuum_step_hafnia_less_silica_eV": -0.997, "slab_gap_eV": 1.677, "highest_filled_state_shares": {"Si": 0.0, "O": 0.95, "Hf": 0.05, "V": 0.0, "Zr": 0.0}, "lowest_empty_state_shares": {"Si": 0.02, "O": 0.26, "Hf": 0.0, "V": 0.71, "Zr": 0.0}, "threshold_shift_V": -1.308, "largest_force_left_eV_per_angstrom": 0.412, "dopants": {"V": {"effective_coordination_number": 3.84, "oxygen_bond_angstrom": 1.718, "share_of_its_oxygens_on_Si": 0.4, "share_of_its_oxygens_on_Hf": 0.36}, "Zr": {"effective_coordination_number": 5.33, "oxygen_bond_angstrom": 2.068, "share_of_its_oxygens_on_Si": 0.09, "share_of_its_oxygens_on_Hf": 0.45}}, "Si_O_Si_bridges": 43, "oxygens_on_one_Si": 10, "O_O_bonds": 0}, "structure_from_the_learned_potentials": {"cell_angstrom": [10.5, 10.5, 30.0], "elements": "Si O Si Si Si O O Si O O Si O O O O O Si O Si O O O O Si O Si Si O O O O Si O O O Si Si Si O O O Si Si Si Si O Si O O O O O O Si O O Si O O O O O O O O O Si O O Si O O Hf Hf O O O O Hf O Hf O O O O O O O Hf O O O O Hf Hf O O O Hf Hf O O Hf Hf O O O Hf O O O O O O O Hf Hf O Hf O O O O O O O O Hf O Hf O Hf Hf O O Hf O Hf O Hf O Hf Hf O V O V O O O O O O O O O O O O O O V O Zr Zr O V O O V V", "tags": "000101000001100001110101011000110100001110110110101011000011010011101011212221211122111211212222122122212211221122212211112211121211211221221111111111111111111111111111111", "positions_angstrom": [[4.517, 4.554, 6.311], [3.075, 4.313, 7.005], [4.161, 9.939, 6.329], [7.416, 5.928, 13.077], [8.043, 7.101, 6.394], [4.145, 0.729, 10.398], [4.951, 3.144, 5.655], [3.866, 0.668, 8.809], [1.1, 3.578, 8.671], [8.564, 9.489, 8.76], [5.426, 1.963, 6.672], [7.461, 9.076, 11.082], [10.262, 1.37, 12.37], [9.339, 2.092, 8.4], [1.422, 2.11, 6.564], [8.844, 5.83, 5.798], [1.598, 0.598, 7.145], [7.215, 7.54, 13.357], [3.224, 0.787, 11.736], [8.994, 5.844, 12.736], [9.036, 8.365, 6.456], [2.891, 2.308, 12.253], [6.899, 2.22, 7.237], [7.508, 3.126, 13.888], [2.257, 0.732, 8.623], [5.104, 6.462, 11.258], [8.623, 9.93, 10.355], [7.51, 6.721, 7.892], [4.508, 1.939, 8.026], [8.569, 0.456, 6.503], [1.104, 5.816, 12.75], [10.301, 6.081, 13.676], [5.689, 4.797, 7.418], [3.161, 4.466, 13.774], [2.621, 10.382, 6.109], [6.006, 6.187, 8.19], [9.541, 4.578, 6.513], [8.461, 1.982, 7.018], [5.442, 6.164, 9.71], [6.302, 5.602, 11.965], [9.999, 9.564, 11.152], [9.264, 9.726, 7.293], [2.898, 2.887, 13.773], [2.688, 5.889, 13.145], [1.624, 3.633, 7.118], [1.862, 10.492, 11.494], [0.427, 10.376, 12.242], [5.227, 0.574, 5.857], [3.622, 6.07, 11.81], [0.638, 4.596, 6.254], [10.23, 4.912, 14.846], [5.017, 7.252, 7.47], [8.335, 1.022, 10.657], [6.557, 8.711, 12.356], [9.304, 4.631, 8.147], [4.519, 5.859, 5.32], [5.155, 7.275, 5.843], [0.322, 10.137, 7.337], [6.338, 2.061, 13.618], [4.065, 0.105, 12.951], [6.736, 7.377, 5.459], [8.285, 4.569, 16.801], [4.384, 8.617, 5.422], [4.37, 9.854, 7.968], [5.967, 3.275, 16.27], [9.808, 3.327, 10.599], [9.145, 2.157, 11.512], [8.979, 3.137, 5.996], [6.444, 9.894, 13.45], [10.008, 3.449, 9.032], [1.528, 2.58, 14.612], [8.233, 3.081, 12.459], [3.676, 2.852, 23.159], [1.927, 6.473, 20.536], [8.92, 1.441, 22.674], [3.678, 1.48, 24.634], [1.929, 3.97, 22.857], [0.126, 2.525, 21.069], [0.178, 2.855, 23.155], [8.59, 2.65, 15.021], [5.375, 1.189, 20.441], [0.214, 5.278, 20.901], [5.425, 1.441, 22.673], [3.674, 6.74, 24.605], [8.927, 2.522, 19.146], [0.176, 10.484, 20.8], [4.97, 8.235, 14.915], [1.932, 9.226, 22.845], [5.517, 6.538, 20.467], [2.794, 1.503, 16.81], [7.177, 4.3, 24.678], [0.188, 7.824, 20.953], [3.673, 4.298, 24.68], [0.18, 8.11, 23.126], [5.425, 5.448, 24.243], [8.925, 3.967, 22.863], [3.329, 8.544, 16.981], [3.683, 9.536, 24.664], [8.93, 0.185, 24.251], [0.192, 9.052, 19.18], [5.425, 3.968, 22.868], [0.179, 4.3, 24.672], [7.18, 8.106, 23.13], [6.151, 5.234, 16.665], [0.176, 6.74, 24.597], [5.422, 6.695, 22.651], [3.712, 2.627, 20.829], [8.958, 6.438, 20.58], [5.434, 9.224, 22.848], [1.929, 6.7, 22.647], [9.033, 10.266, 18.967], [3.67, 7.753, 20.948], [7.174, 1.482, 24.635], [0.181, 9.537, 24.664], [0.179, 1.481, 24.625], [8.906, 1.085, 20.543], [3.681, 8.107, 23.127], [7.174, 6.74, 24.606], [7.32, 3.834, 19.506], [0.404, 0.574, 15.98], [0.189, 3.198, 17.07], [4.05, 2.092, 14.595], [8.921, 6.696, 22.648], [7.184, 9.537, 24.669], [4.752, 0.286, 18.581], [7.155, 5.274, 20.926], [7.032, 0.021, 20.503], [1.928, 5.448, 24.236], [2.703, 7.016, 14.313], [7.174, 2.854, 23.161], [8.988, 5.0, 19.14], [7.374, 9.005, 19.138], [8.926, 5.448, 24.238], [8.971, 7.733, 19.018], [6.108, 5.336, 18.641], [5.432, 0.186, 24.252], [1.933, 1.443, 22.672], [0.088, 3.782, 19.486], [8.929, 9.225, 22.846], [1.932, 0.186, 24.25], [7.215, 7.795, 20.967], [1.912, 1.026, 20.575], [3.586, 9.082, 19.139], [1.899, 7.755, 19.047], [3.15, 3.829, 19.433], [4.331, 6.038, 16.364], [10.345, 9.09, 15.245], [6.962, 9.4, 17.281], [5.957, 2.408, 18.86], [0.177, 8.756, 16.85], [5.248, 8.026, 11.695], [7.1, 6.84, 15.989], [10.267, 7.451, 14.495], [1.816, 2.538, 19.205], [3.679, 10.471, 20.796], [0.665, 9.768, 13.706], [1.862, 10.272, 18.945], [5.487, 0.338, 15.671], [3.8, 5.235, 20.407], [1.798, 4.955, 19.025], [7.151, 2.531, 21.078], [1.29, 1.893, 16.226], [3.911, 3.628, 17.998], [4.885, 1.846, 17.166], [6.899, 8.722, 15.509], [7.112, 4.71, 14.176], [5.242, 0.805, 14.079], [8.767, 9.565, 15.085], [5.432, 8.046, 19.106], [9.463, 3.846, 15.963], [3.723, 7.504, 15.732]]}, "structure_after_r2SCAN": {"cell_angstrom": [10.5, 10.5, 30.0], "elements": "Si O Si Si Si O O Si O O Si O O O O O Si O Si O O O O Si O Si Si O O O O Si O O O Si Si Si O O O Si Si Si Si O Si O O O O O O Si O O Si O O O O O O O O O Si O O Si O O Hf Hf O O O O Hf O Hf O O O O O O O Hf O O O O Hf Hf O O O Hf Hf O O Hf Hf O O O Hf O O O O O O O Hf Hf O Hf O O O O O O O O Hf O Hf O Hf Hf O O Hf O Hf O Hf O Hf Hf O V O V O O O O O O O O O O O O O O V O Zr Zr O V O O V V", "tags": "000101000001100001110101011000110100001110110110101011000011010011101011212221211122111211212222122122212211221122212211112211121211211221221111111111111111111111111111111", "positions_angstrom": [[4.517, 4.554, 6.311], [3.075, 4.313, 7.005], [4.161, 9.939, 6.329], [7.609, 5.589, 13.02], [8.043, 7.101, 6.394], [4.184, 0.692, 10.383], [4.951, 3.144, 5.655], [3.866, 0.668, 8.809], [1.1, 3.578, 8.671], [8.564, 9.489, 8.76], [5.426, 1.963, 6.672], [7.606, 8.816, 11.058], [10.475, 1.198, 12.258], [9.339, 2.092, 8.4], [1.422, 2.11, 6.564], [8.844, 5.83, 5.798], [1.598, 0.598, 7.145], [7.459, 7.204, 13.316], [3.321, 0.529, 11.746], [9.169, 5.463, 12.652], [9.036, 8.365, 6.456], [2.858, 1.924, 12.422], [6.899, 2.22, 7.237], [7.736, 2.823, 13.944], [2.257, 0.732, 8.623], [5.273, 6.188, 11.281], [8.706, 9.777, 10.37], [7.51, 6.721, 7.892], [4.508, 1.939, 8.026], [8.569, 0.456, 6.503], [1.286, 5.56, 12.516], [10.518, 5.752, 13.505], [5.689, 4.797, 7.418], [3.198, 4.095, 13.739], [2.621, 10.382, 6.109], [6.006, 6.187, 8.19], [9.541, 4.578, 6.513], [8.461, 1.982, 7.018], [5.53, 6.058, 9.708], [6.491, 5.292, 11.905], [10.107, 9.388, 11.112], [9.264, 9.726, 7.293], [2.984, 2.521, 13.933], [2.818, 5.504, 13.052], [1.624, 3.633, 7.118], [2.019, 10.147, 11.474], [0.564, 10.17, 12.191], [5.227, 0.574, 5.857], [3.826, 5.702, 11.793], [0.638, 4.596, 6.254], [10.657, 4.589, 14.646], [5.017, 7.252, 7.47], [8.426, 0.855, 10.699], [6.769, 8.388, 12.354], [9.304, 4.631, 8.147], [4.519, 5.859, 5.32], [5.155, 7.275, 5.843], [0.322, 10.137, 7.337], [6.612, 1.71, 13.696], [4.304, -0.177, 12.837], [6.736, 7.377, 5.459], [8.688, 4.415, 16.514], [4.384, 8.617, 5.422], [4.37, 9.854, 7.968], [6.394, 2.776, 16.335], [9.869, 3.215, 10.595], [9.294, 1.989, 11.494], [8.979, 3.137, 5.996], [6.675, 9.572, 13.432], [10.008, 3.449, 9.032], [1.777, 2.237, 14.956], [8.378, 2.849, 12.481], [3.834, 2.116, 22.981], [2.075, 5.788, 20.365], [9.077, 0.705, 22.496], [3.836, 0.743, 24.455], [2.087, 3.233, 22.679], [0.35, 1.815, 20.846], [0.335, 2.119, 22.976], [8.919, 2.363, 14.953], [5.517, 0.478, 20.306], [0.347, 4.593, 20.707], [5.583, 0.705, 22.495], [3.832, 6.003, 24.426], [9.039, 1.84, 18.983], [0.348, 9.78, 20.632], [5.188, 7.758, 14.739], [2.089, 8.49, 22.667], [5.698, 5.887, 20.284], [3.158, 0.76, 16.655], [7.335, 3.564, 24.5], [0.363, 7.112, 20.772], [3.831, 3.561, 24.501], [0.338, 7.373, 22.947], [5.583, 4.711, 24.065], [9.083, 3.23, 22.684], [3.596, 7.915, 16.877], [3.84, 8.799, 24.485], [9.088, -0.551, 24.073], [0.368, 8.377, 19.021], [5.582, 3.231, 22.689], [0.337, 3.564, 24.494], [7.337, 7.37, 22.951], [6.49, 4.8, 16.54], [0.334, 6.003, 24.419], [5.58, 5.958, 22.473], [3.707, 1.927, 20.589], [9.113, 5.757, 20.392], [5.592, 8.488, 22.67], [2.087, 5.963, 22.469], [9.218, 9.585, 18.814], [3.84, 7.029, 20.763], [7.332, 0.745, 24.456], [0.339, 8.801, 24.485], [0.337, 0.744, 24.446], [9.063, 0.395, 20.367], [3.839, 7.371, 22.949], [7.332, 6.004, 24.428], [7.447, 3.168, 19.383], [0.63, 0.217, 16.251], [0.369, 2.932, 17.084], [4.298, 1.777, 14.561], [9.079, 5.96, 22.47], [7.341, 8.8, 24.49], [4.891, -0.303, 18.45], [7.304, 4.578, 20.797], [7.182, -0.668, 20.3], [2.086, 4.711, 24.058], [2.842, 6.623, 14.233], [7.332, 2.117, 22.982], [9.096, 4.322, 18.961], [7.552, 8.343, 18.94], [9.084, 4.711, 24.06], [9.15, 7.057, 18.822], [6.296, 4.765, 18.498], [5.59, -0.551, 24.074], [2.09, 0.707, 22.494], [0.205, 3.11, 19.278], [9.087, 8.488, 22.668], [2.09, -0.551, 24.071], [7.392, 7.106, 20.776], [2.048, 0.365, 20.352], [3.758, 8.421, 18.986], [2.075, 7.059, 18.871], [3.344, 3.174, 19.221], [4.653, 5.456, 16.053], [10.528, 8.71, 15.138], [7.073, 9.145, 17.227], [5.937, 1.889, 18.866], [0.419, 8.255, 16.69], [5.422, 7.725, 11.767], [7.266, 6.59, 16.102], [10.435, 7.165, 14.248], [1.89, 1.774, 18.737], [3.822, 9.783, 20.654], [0.756, 9.616, 13.69], [2.038, 9.585, 18.772], [5.609, -0.16, 15.547], [4.034, 4.518, 20.162], [1.971, 4.244, 18.922], [7.332, 1.808, 20.917], [1.636, 1.41, 16.598], [3.992, 3.03, 17.716], [5.148, 1.299, 17.082], [7.044, 8.416, 15.475], [7.269, 4.418, 14.179], [5.45, 0.478, 14.004], [8.948, 9.186, 15.108], [5.616, 7.425, 18.935], [9.867, 3.563, 15.82], [3.99, 6.96, 15.564]]}, "run_times": ["melt and quench of 2 cells with the learned potential PET-MAD, 64 runs (171 atoms): 2,370 to 6,006 s each on 4 vCPUs (AMD EPYC, Intel Xeon).", "r²SCAN relaxation, 128 runs (171 atoms): 114 to 1,258 s each on 16 vCPUs (AMD EPYC, Intel Xeon).", "HSE06 single point, 3 runs (171 atoms): 1,173 to 1,382 s each on 16 vCPUs (Intel Xeon)."]}